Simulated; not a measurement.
{"formula": "In6SnBi2", "space_group": "Amm2", "property": "optical response and colour of a metal", "method": {"name": "r²SCAN+rVV10", "program": "dft", "known_error": "In our tests on 21 metals, its reflectance near 633 nm missed the measured one by 4 percentage points in the median, but by 19 to 28 in copper, TiN and AuAl₂, and in an earlier test by 38 in VN."}, "notes": ["The spectrum is that of independent particles, without local fields or spin–orbit coupling. The free electrons' damping isn't calculated, but taken as 0.1 eV. The transitions between bands are smeared by 0.1 eV, and their lifetimes, which would smooth peaks and dips, are left out.", "A reflectance is a flat surface's at normal incidence, and the colour is that of its mirror reflection in daylight. They and ε are means over polarisations. The film is free-standing and has that mean ε, and the sunlight is AM1.5G. The sphere is far smaller than the wavelength, and a value for a range is a mean over photon energy.", "The lowest plasmon is taken as the first energy at which ε₁ rises through zero with an ε₂ under 2, or under 5 if that zero is sharp. The strongest peak of energy loss can lie far higher. Over 8 eV ε₁ often grazes zero, so the plasmon can be many eV wide, and another zero could have counted. Its energy hasn't been tested against measurement."], "values": {"unscreened_plasma_energy_of_free_electrons_eV": 4.84, "least_unscreened_plasma_energy_over_polarisations_eV": 4.66, "polarisation_of_plasmon_and_onset": "none, as they are those of the mean ε", "lowest_plasmon_eV": 11.49, "interband_onset_eV": null, "reflectance_percent": {"450 nm": 76, "550 nm": 76, "633 nm": 76, "650 nm": 76}, "permittivity_at_633_nm": {"ε1": -24, "ε2": 33}, "interband_ε2": {"0.5 eV": 143, "0.75 eV": 105, "1 eV": 73, "1.25 eV": 60, "1.5 eV": 50, "2 eV": 31, "3 eV": 13, "5 eV": 2.5}, "plasmonic_quality_−ε1/ε2_at_633_nm": 0.73, "colour_CIELAB": {"L*": 90, "a*": 0, "b*": 0, "C*": 0}, "sunlight_absorbed_by_an_opaque_piece_percent": 23, "daylight_through_a_10_nm_film_percent": 12, "width_of_hyperbolic_range_eV": 0.0, "absorption_of_a_small_sphere_in_water_um2_per_um3": {"400 to 700 nm": 7.6, "700 to 1350 nm": 2.3}, "mean_interband_ε2_from_800_to_2500_nm": 81}, "structure": {"cell": {"a": 4.437, "b": 15.881, "c": 7.398}, "sites": [["In", "2a", 0, 0, 0], ["In", "2b", 0.5, 0, 0.3075], ["In", "4d", 0, 0.206, 0.4079], ["In", "4e", 0.5, 0.131, 0.6841], ["Sn", "2a", 0, 0, 0.5868], ["Bi", "4e", 0.5, 0.1661, 0.0925]], "relaxed_in": "r²SCAN+rVV10", "starting_structure": "a calculated one from the Alexandria database"}, "ground_state": {"method": "r²SCAN+rVV10", "program": "dft", "energy_above_hull_meV_per_atom": 65, "magnetic_order": "none"}, "notes_on_the_results": {"notes": ["The free electrons' plasma energy is 4.84 eV (4.9 along a, 4.7 along b and 4.9 along c). With the transitions between bands, the lowest plasmon lies at 11.49 eV, where the mean ε₁ rises through zero and ε₂, with the free electrons' part, is 0.31.", "The mean ε₂ of the transitions between bands is already over 1 at 0.3 eV, the lowest energy that is looked at, so no onset is given. A clear window, in which it stays under 1 just above the plasmon, is looked for only where the plasmon lies under 5 eV.", "At 633 nm, depending on the polarisation, it reflects 71% along a, 79% along b and 77% along c, a contrast of 8 points.", "The absorption of a small sphere of it in water has no strong, clear peak between 0.5 and 5 eV, but rises to 91 μm² per μm³ by 5 eV. The sphere's plasmon needs ε₁ near −3.5 and a small ε₂.", "From 0.33 eV to 0.42 eV, ε₁ is negative for one polarisation and positive for another. But to count as hyperbolic it has to be larger in size than ε₂ in both, and no such range is 0.05 eV wide. Within that stretch it comes nearest at 0.37 eV, where ε is −113 + 200i along a, 9.5 + 260i along b and −73 + 158i along c."]}, "run_times": {"this_property": ["r²SCAN+rVV10 single point with independent-particle optics (9 atoms, 224 k-points, 112-point k-mesh for the optics, 135 bands, k·p interpolation between the k-points): 2.9 min on 4 vCPUs (Intel Xeon)."]}}